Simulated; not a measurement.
{"formula": "NbSe3", "space_group": "P2_1/m", "property": "relaxed structure and ground state", "method": {"name": "SCAN", "program": "VASP 6.6.1", "in_general": "The crystal is relaxed with density functional theory in VASP, a plane-wave PAW code, using SCAN, a meta-GGA functional, with spin. DFT starts from a learned potential's guess (PET-MAD or PET-OMat) where that lies near the starting structure, and from the starting structure too where the guess goes far. A few collinear magnetic orders are tried wherever a moment survives, and the relaxation keeps the starting symmetry unless such an order lowers it. All this is at 0 K, for perfectly ordered crystals, without zero-point energy, spin–orbit coupling, a Hubbard U or long-range dispersion forces. VASP gives the energies, forces and stresses, and our own optimiser moves the atoms and the cell, with the stress corrected for the finite cutoff."}, "values": {"volume_Å3_per_atom": 22.26, "density_g_per_cm3": 6.15, "formation_energy_eV_per_atom": -0.753, "band_gap_eV": 0.0, "magnetic_order": "none"}, "structure": {"cell": {"a": 10.259, "b": 3.499, "c": 15.772, "beta": 109.38}, "sites": [["Nb", "2e", 0.0378, 0.25, 0.3846], ["Nb", "2e", 0.3351, 0.25, 0.0371], ["Nb", "2e", 0.3825, 0.25, 0.7105], ["Se", "2e", 0.1207, 0.25, 0.569], ["Se", "2e", 0.4135, 0.25, 0.2209], ["Se", "2e", 0.4615, 0.25, 0.9071], ["Se", "2e", 0.5866, 0.25, 0.4062], ["Se", "2e", 0.7548, 0.25, 0.5789], ["Se", "2e", 0.7833, 0.25, 0.2506], ["Se", "2e", 0.8269, 0.25, 0.0771], ["Se", "2e", 0.833, 0.25, 0.9268], ["Se", "2e", 0.9307, 0.25, 0.7324]], "relaxed_in": "SCAN", "starting_structure": "a measured one from the Crystallography Open Database", "before_relaxation": {"space_group": "P2_1/m", "cell": {"a": 10.009, "b": 3.48, "c": 15.497, "beta": 108.04}, "sites": [["Nb", "2e", 0.0347, 0.25, 0.3815], ["Nb", "2e", 0.3329, 0.25, 0.0387], ["Nb", "2e", 0.3897, 0.25, 0.7059], ["Se", "2e", 0.1244, 0.25, 0.5665], ["Se", "2e", 0.4029, 0.25, 0.2241], ["Se", "2e", 0.4613, 0.25, 0.9054], ["Se", "2e", 0.5775, 0.25, 0.4131], ["Se", "2e", 0.7533, 0.25, 0.5877], ["Se", "2e", 0.7785, 0.25, 0.2512], ["Se", "2e", 0.8312, 0.25, 0.0755], ["Se", "2e", 0.842, 0.25, 0.9246], ["Se", "2e", 0.9355, 0.25, 0.739]]}}, "measured": ["Measured at 145 K: a = 10.009 Å, b = 3.480 Å, c = 15.497 Å and β = 108.04° (Hodeau et al., Journal of Physics C Solid State Physics, 1978; COD 1009037). The relaxed volume is 4.1% larger. In the measured cell, the relaxed fractional coordinates put every atom within 0.17 Å of its measured place."], "notes_on_the_results": {"notes": ["Relaxed NbSe₃: space group P2_1/m, 24 atoms in the primitive cell, 22.26 Å³ per atom, 6.15 g/cm³", "Neighbours: Nb1 and Nb2 have 8 Se at 2.64 to 2.77 Å. Nb3 has 8 Se at 2.63 to 2.93 Å. Se1 and Se3 have 4 Nb at 2.64 to 2.93 Å. Se2 and Se6 have 3 Nb at 2.65 to 2.76 Å and 1 Se at 2.87 to 2.92 Å. Se4 and Se5 have 2 Nb at 2.63 to 2.67 Å and 2 Se at 2.49 to 2.87 Å. Se7 has 2 Se at 2.39 and 2.92 Å and 2 Nb at 2.66 Å. Se8 and Se9 have 1 Se at 2.39 to 2.49 Å and 2 Nb at 2.64 to 2.65 Å. The shortest Nb–Nb distance is 3.50 Å.", "The strongest bonds, judged by their lengths, form layers, and the shortest contact between those is Se–Se at 3.53 Å.", "DFT ends in this structure both from the starting structure and from a learned potential's guess.", "Formation energy: −0.753 eV per atom, from bcc Nb (space group Im-3m) and trigonal Se (space group P3_121).", "Magnetism: no moments. No lower state came from starting with parallel spins. The relaxation ended with a net 0.06 μB in its cell of 24 atoms, which counts as only a trace, so the final run had no spin.", "Band gap (SCAN): none, so it is a metal. The density of states at the Fermi level, averaged over about 0.1 eV, is 0.17 per eV per atom."]}, "run_times": {"this_calculation": ["The learned potential PET-MAD, first guess at the structure, which DFT may not use (24 atoms): 16 s on 4 vCPUs (AMD EPYC).", "VASP, SCAN single point, 2 runs (24 atoms, 12 k-points, spin-polarised, light settings): 19 to 20 min each on 4 vCPUs (AMD EPYC).", "VASP, SCAN single point, 2 runs (24 atoms, 48 k-points, light settings): 4.9 min and 16 min (spin-polarised) on 16 vCPUs (AMD EPYC).", "The learned potential PET-OMat, finite-difference Hessian to precondition DFT's relaxation, 6 runs (24 atoms): 11 to 14 s each on 4 vCPUs, summing to 77 s.", "VASP, SCAN relaxation, 5 runs (24 atoms): from 12 min (84 k-points, 4 steps) to 64 min (36 k-points, spin-polarised, 8 steps) on 32 vCPUs, summing to 3.3 h.", "VASP, SCAN relaxation (24 atoms, 18 k-points, spin-polarised, 5 steps): 33 min on 16 vCPUs (AMD EPYC).", "VASP, SCAN single point with band energies (24 atoms, 84 k-points, bands at 98 k-points): 36 min on 16 vCPUs (AMD EPYC).", "Together these used 131 vCPU-hours."]}}